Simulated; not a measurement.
{"formula": "Ba2Ag4SnSb3", "space_group": "P-4m2", "property": "electric field gradients and quadrupole couplings", "method": {"name": "r²SCAN+rVV10", "program": "dft", "known_error": "In our tests on 74 crystals, 83 quadrupole couplings of various elements lay typically 10% from the measured ones, and within 25% four times in five, though small ones can be far off."}, "notes": ["The gradients are for atoms at rest. Vzz is the tensor's principal value of largest size. A coupling is the size of eQVzz/h, for the isotope's tabulated quadrupole moment Q (Stone, IAEA, INDC(NDS)-0833, 2021). A site's number counts its element's sites in the structure's order.", "Spin–orbit coupling is left out, which can move the gradients at and beside Sn and Sb. In our tests it moved some heavy elements' by next to nothing, and Bi's in Bi₂Se₃ by over half."], "caution": "Some of these results are doubtful; see the notes after them.", "values": {"sites": {"Ba": {"Vzz_1e21_V_per_m2": 3.45, "asymmetry": 0.41, "isotope": "137Ba", "quadrupole_coupling_size_MHz": 19.7, "highest_NQR_line_MHz": 10.1}, "Ag1": {"Vzz_1e21_V_per_m2": -0.86, "asymmetry": 0.0}, "Ag2": {"Vzz_1e21_V_per_m2": -0.83, "asymmetry": 0.0}, "Ag3": {"Vzz_1e21_V_per_m2": -5.5, "asymmetry": 0.24}, "Sn": {"Vzz_1e21_V_per_m2": -26.9, "asymmetry": 0.0}, "Sb1": {"Vzz_1e21_V_per_m2": -20.0, "asymmetry": 0.0, "Vzz_axis": "along c", "isotope": "121Sb", "quadrupole_coupling_size_MHz": 262, "highest_NQR_line_MHz": 78.7}, "Sb2": {"Vzz_1e21_V_per_m2": 4.8, "asymmetry": 0.31, "Vzz_axis": "along c (towards a neighbouring Ag)", "isotope": "121Sb", "quadrupole_coupling_size_MHz": 63.0, "highest_NQR_line_MHz": 18.5}}}, "structure": {"cell": {"a": 4.755, "c": 11.785}, "sites": [["Ba", "2g", 0, 0.5, 0.24], ["Ag", "1a", 0, 0, 0], ["Ag", "1b", 0.5, 0.5, 0], ["Ag", "2g", 0, 0.5, 0.6357], ["Sn", "1c", 0.5, 0.5, 0.5], ["Sb", "1d", 0, 0, 0.5], ["Sb", "2g", 0, 0.5, 0.8678]], "relaxed_in": "r²SCAN+rVV10", "starting_structure": "a calculated one from the Alexandria database"}, "ground_state": {"method": "r²SCAN+rVV10", "program": "dft", "energy_above_hull_meV_per_atom": 3, "magnetic_order": "none"}, "notes_on_the_results": {"notes": ["By Löwdin's projections, Sb1's p orbital along the axis of Vzz holds 1.37 electrons, and the two across it 1.13 each on average; Sb2's p orbital along the axis of Vzz holds 1.33 electrons, and the two across it 1.34 each on average. These counts move charge from anions to cations, so they compare only between sites with like neighbours, and to about 0.03 electron. In our tests such counts followed large changes of a gradient, but not always those of about 10%.", "At Ba, Ag1, Ag2, Ag3 and Sn, a coarser mesh of k-points may change the gradient by up to a quarter, or by 0.04 × 10²¹ V/m² where it is small."]}, "run_times": {"this_property": ["r²SCAN+rVV10 single point with electric field gradients, 2 runs (10 atoms): 16 s (726 k-points) and 32 s (1,440 k-points) on 16 vCPUs (AMD EPYC).", "r²SCAN+rVV10 single point (10 atoms, 384 k-points): 64 s on 4 vCPUs (AMD EPYC).", "Together these used 17 vCPU-minutes."]}}